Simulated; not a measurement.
{"formula": "Ag7Au2", "space_group": "P-31m", "property": "orbital make-up of the electronic states", "method": {"name": "r²SCAN, with Löwdin's projections of the states", "program": "our DFT code", "known_error": "In our tests on 61 crystals, our DFT code and VASP agreed within 0.05 eV on a centre and 1 point on a share nine times in ten, but another choice of orbitals often changes a share by 10 to 60% of itself, and typically moves a centre by 0.1 eV, or by 0.3 for an early metal's d and 0.7 for a metal's p."}, "notes": ["Our DFT code projects the states on free atoms' orbitals, made orthogonal by Löwdin's method, and our own script averages over energy, so counts and shares are approximate.", "A shell's centre is the mean energy of the middle 80% of its filled states, over all its element's atoms, and its marks are the means around their 10% and 90% points. Its count includes its share of the bonds, so a formally empty shell has one too.", "Energies are from the Fermi level, and states are counted down to −12 eV. A shell may have gaps between its marks, so its centre is a mean and needn't be a level. Weight in a distant band can pull a mark far out, and the centre too.", "Densities of states are of both spins, and are converged to about 5%, except beside narrow peaks and in dips. Those at the Fermi level are averaged over about 0.1 eV, so beside a steep edge they take in its tail.", "These states are calculated without spin–orbit coupling, which would split Au 5d."], "caution": "Some of these results are doubtful; see the notes after them.", "values": {"filled_shells": {"Ag 4d": {"electrons_per_atom": 9.9, "centre_eV": -4.72, "lower_mark_eV": -6.2, "upper_mark_eV": -3.2}, "Au 5d": {"electrons_per_atom": 9.8, "centre_eV": -4.31, "lower_mark_eV": -6.2, "upper_mark_eV": -2.7}}, "states_at_the_fermi_level_per_eV_per_atom": 0.26, "mean_states_per_eV_per_atom_in_ranges_from_the_fermi_level": {"−1.5 to 0 eV": 0.24, "−0.3 to 0 eV": 0.26, "0 to 0.3 eV": 0.25, "0 to 1.5 eV": 0.25}, "shares_at_the_fermi_level_percent": {"Ag 4d": 11, "Au 5d": 6, "the rest": 82}, "states_at_the_fermi_level_per_eV_per_atom_of_its_element": {"Ag 4d": 0.038, "Au 5d": 0.074}}, "structure": {"cell": {"a": 5.027, "c": 7.122}, "sites": [["Ag", "1a", 0, 0, 0], ["Ag", "6k", 0.3336, 0, 0.3348], ["Au", "2c", "1/3", "2/3", 0]], "relaxed_in": "r²SCAN", "starting_structure": "a calculated one from the Alexandria database"}, "ground_state": {"method": "r²SCAN", "program": "our DFT code", "energy_above_hull_meV_per_atom": 14, "magnetic_order": "none"}, "notes_on_the_results": {"notes": ["Within 1.5 eV of the Fermi level the density of states, per eV and atom and averaged over about 0.1 eV, is highest (0.27) at +1.15 eV. Within 1.5 eV of the Fermi level it is lowest (0.22) at −1.10 eV.", "The rest of the states lies in shells that aren't named, such as most elements' outer s, or in no orbital, as between the atoms. At the Fermi level it is so large that the named shells are a poor description. Most metals' empty p shells aren't projected on, so their neighbours' counts and shares take in part of that weight."]}, "run_times": {"this_property": ["Our DFT code, r²SCAN single point with density of states (9 atoms, 320 k-points, 2,025-point k-mesh for the density of states): 17 s on 16 vCPUs (AMD EPYC)."]}}